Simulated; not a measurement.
{"material": "GaN with Y on 16.7% of the cation sites, as a (0001) film at +2% biaxial strain", "series": ["GaN with 8 X on cation sites, in a cell of 48 formula units, as a film at +2% strain: the element X changes", "Wurtzites with 8 Y on cation sites, in a cell of 48 formula units, as a film at +2% strain: the host changes", "GaN with n Y on cation sites, in a cell of 48 formula units, as a film at +2% strain: the number n changes", "GaN with 8 Y on cation sites, in a cell of 48 formula units, as a film: the strain changes"], "method": "Plane-wave PAW DFT in our DFT code, with static nuclei, in a neutral periodic cell of 48 formula units, Ga40Y8N48. Structures were searched with the learned potential PET-MAD, which also proposed the steps, and relaxed on r²SCAN+rVV10's forces at the k-point (¼, ¼, ¼). Values in r²SCAN, PBEsol and LDA are each relaxed again in that functional, on its own lattice, and HSE06's are single points on the r²SCAN+rVV10 structures. Energies, gaps and charges are taken on four k-points that include Γ, after a search for lower electronic states, which also tries spin in the main method, and in the others if the gap is narrow. A gap is between the last filled and the first empty level there, a defect's included. The smooth cutoff is centred at 570 eV, or 510 eV in HSE06. The film is a bulk cell with no surfaces, whose plane is held at this strain from the same composition's stress-free wurtzite phase (positive is tensile). Its height is free. The cations are in one fixed quasi-random arrangement. Coordinations are Hoppe's effective ones, with their weighted bond lengths. The dopants' and vacancies' sites aren't searched again in the reversed state, so it can differ in energy. Uniform reversal is a climbing elastic band on which the columns of atoms along c are held in step. The atoms are otherwise free. A barrier is its top over the starting state. That top wasn't tested for a second unstable direction, so a lower way may lie beside it. The polarisation is half the charge that a reversal moves along c, by Berry phases. Those phases, and the images' and the reversed state's energies, are at (¼, ¼, ¼). The steepest slope is the field along c at which the band's own path would run downhill throughout. Nothing is relaxed in a field, so it only estimates the intrinsic coercive field. Real films switch by nuclei and moving walls, at lower fields. The free path holds no atoms, and its barrier depends on the cell's size. It was searched with PET-MAD, on which its way between the saddles rests. The other methods have only the saddle that is highest in the main one.", "known_errors": ["The checks against measurements give mean differences, for r²SCAN+rVV10 unless another method is named. Our marks were set beforehand. A value's is in brackets, and changes between compositions or stresses have to be within 50% of their size, with 80% going the right way.", "The polarisation, against the remanent one of AlScN, AlBN, AlYN, AlGdN, GaScN and ZnMgO films: 7% off on 15 values (mark 10%); the changes are 37% off; 6 of 6 go the right way. This met our marks.", "The steepest slope of a uniform reversal's energy against its polarisation, in stress-free cells, against alloy films' coercive fields: 4.0 times as large on 9 values (mark 50%). This missed our marks. In clamped AlScN it's 6 times. Films switch by nuclei and moving walls.", "That slope's relative changes, against those of coercive fields: the changes are 39% off; 12 of 14 go the right way. This met our marks.", "Barriers have no measured values. Other dopants weren't checked, nor the effects of vacancies.", "VASP's r²SCAN+rVV10 differs by 1% on 6 barriers (of 228 meV per formula unit on average).", "In undoped crystals, on 24 barriers (of 409 meV per formula unit on average), the differences from the RPA are 3% for r²SCAN+rVV10, 4% for r²SCAN, 8% for PBEsol, 4% for LDA and 2% for HSE06.", "The free path is searched twice, the second time harder, and the lower sound one is kept. ", "Our DFT code warns that the Berry phases' mesh is coarse, but 2×2×4 k-points changed 7 polarisations by 0.2% at most.", "Another quasi-random arrangement of the dopants changed 12 uniform barriers by 4% on average, and 19 meV per formula unit at most."], "starting_state": {"r²SCAN+rVV10": {"a_A": 3.35, "c_A": 5.163, "c_over_a": 1.541, "mean_u": 0.3896, "least_and_most_buckling_of_a_column_A": [0.23, 0.66], "volume_per_cation_site_A3": 25.09, "by_element": {"Ga": {"coordination": 4.0, "bond_A": 1.976, "bader_charge_e": 1.63}, "Y": {"coordination": 4.1, "bond_A": 2.237, "bader_charge_e": 2.01}, "N": {"coordination": 3.8, "bond_A": 1.996, "bader_charge_e": -1.69}}, "mean_stress_in_the_plane_GPa": 6.2}, "gap_eV": {"r²SCAN+rVV10": 2.04, "HSE06": 2.86}}, "uniform_reversal": {"by the layered hexagonal structure": {"motion": "Each buckled layer flattens, and buckles the other way.", "barrier_meV_per_formula_unit": {"r²SCAN+rVV10": 361.0, "r²SCAN": 361.8, "PBEsol": 336.3, "LDA": 351.6, "HSE06": 365.7}, "polarisation_uC_per_cm2": {"r²SCAN+rVV10": 111.5, "r²SCAN": 111.3, "PBEsol": 111.3, "LDA": 113.2}, "steepest_slope_as_a_field_there_and_back_MV_per_cm": {"r²SCAN+rVV10": [30.9, 31.0], "r²SCAN": [31.0, 31.2], "PBEsol": [28.7, 28.8], "LDA": [30.3, 30.4]}, "reversed_state's_energy_meV_per_formula_unit": {"r²SCAN+rVV10": 1.0, "r²SCAN": 0.9, "PBEsol": 0.8, "LDA": 1.0}, "r²SCAN+rVV10": {"anions'_mean_travel_against_the_cations_A": 1.139, "effective_charge_of_an_anion_over_that_travel_e": -3.06, "images": {"charge_switched_uC_per_cm2": [0.0, 5.7, 17.7, 36.5, 59.4, 84.7, 111.8, 138.2, 163.0, 185.3, 203.7, 216.6, 222.9], "energy_meV_per_formula_unit": [0.0, 10.3, 50.2, 133.3, 240.0, 327.4, 361.4, 329.1, 244.7, 140.9, 57.7, 13.0, 1.0], "largest_force_left_eV_per_A": 0.03}}, "top": {"r²SCAN+rVV10": {"a_A": 3.35, "c_A": 4.912, "c_over_a": 1.466, "mean_u": 0.5002, "least_and_most_buckling_of_a_column_A": [-0.01, 0.01], "volume_per_cation_site_A3": 23.87, "by_element": {"Ga": {"coordination": 3.2, "bond_A": 1.908, "bader_charge_e": 1.66}, "Y": {"coordination": 4.4, "bond_A": 2.214, "bader_charge_e": 1.99}, "N": {"coordination": 3.0, "bond_A": 1.927, "bader_charge_e": -1.72}}, "mean_stress_in_the_plane_GPa": -7.3}, "gap_eV": {"r²SCAN+rVV10": 1.79, "HSE06": 2.56}}}}, "lowest_free_path_found": {"search": "PET-MAD relaxed 10 paths, towards 1 reversed state. The one that was kept, by its r²SCAN+rVV10 top, began as the route by the layered hexagonal structure, taken by single columns. It has 18 high summits in PET-MAD, of which r²SCAN+rVV10 refined 1.", "barrier_meV_per_formula_unit": {"r²SCAN+rVV10": 80.9, "r²SCAN": 77.0, "PBEsol": 76.6, "LDA": 81.3, "HSE06": 76.3}, "r²SCAN+rVV10": {"barrier_eV_per_cell": 3.88, "barrier_over_the_lowest_uniform_one": 0.22, "columns_at_the_top": {"under a fifth of the way": 15, "on their way": 1, "over four fifths of the way": 8}}, "top": {"r²SCAN+rVV10": {"a_A": 3.35, "c_A": 5.208, "c_over_a": 1.555, "mean_u": 0.4608, "least_and_most_buckling_of_a_column_A": [-0.65, 0.67], "volume_per_cation_site_A3": 25.31, "by_element": {"Ga": {"coordination": 3.9, "bond_A": 1.967, "bader_charge_e": 1.64}, "Y": {"coordination": 4.1, "bond_A": 2.243, "bader_charge_e": 2.02}, "N": {"coordination": 3.7, "bond_A": 1.986, "bader_charge_e": -1.7}}, "mean_stress_in_the_plane_GPa": 4.4}, "gap_eV": {"r²SCAN+rVV10": 1.87, "HSE06": 2.69}}}, "changes": {"from": "GaN with Y on 16.7% of the cation sites, as a (0001) film at 0% biaxial strain", "the barrier to uniform reversal by the layered hexagonal structure, in meV per formula unit": {"r²SCAN+rVV10": -85.7, "r²SCAN": -77.7, "PBEsol": -83.9, "LDA": -90.6, "HSE06": -79.5, "methods_agree_on_the_sign": "yes"}, "the barrier on the lowest free path found, in meV per formula unit": {"r²SCAN+rVV10": -14.4, "r²SCAN": -12.6, "PBEsol": -13.2, "LDA": -15.0, "HSE06": -11.2, "methods_agree_on_the_sign": "yes"}, "the polarisation that reverses by the layered hexagonal structure, in μC/cm²": {"r²SCAN+rVV10": -9.2, "r²SCAN": -8.8, "PBEsol": -9.2, "LDA": -9.6, "methods_agree_on_the_sign": "yes"}}, "r²SCAN+rVV10_structure_at_the_top_by_the_layered_hexagonal_structure": {"cell_A": [[10.05, 0.0, 0.0], [0.0, 11.605, 0.0], [0.0, 0.0, 9.825]], "fractional_positions": {"Ga": "0.0010 0.0024 0.9689; 0.1623 0.2469 0.9676; 0.9983 0.1632 0.2209; 0.1652 0.4094 0.2143; 0.9921 0.9997 0.4754; 0.1546 0.2471 0.4757; 0.9938 0.1680 0.7245; 0.1584 0.4077 0.7262; 0.0057 0.5011 0.9654; 0.1606 0.7567 0.9671; 0.0083 0.6753 0.2182; 0.1624 0.9265 0.2114; 0.9944 0.5018 0.4802; 0.1572 0.7533 0.4736; 0.9964 0.6673 0.7275; 0.1569 0.9236 0.7302; 0.3284 0.0016 0.9694; 0.4985 0.2493 0.9730; 0.3275 0.1710 0.2152; 0.4985 0.3995 0.2208; 0.5054 0.2450 0.4745; 0.3279 0.1619 0.7294; 0.3309 0.4928 0.9684; 0.4990 0.7504 0.9667; 0.4967 0.9295 0.2210; 0.5056 0.7529 0.4784; 0.5051 0.9214 0.7223; 0.8344 0.2560 0.9698; 0.6673 0.1613 0.2285; 0.6739 0.9975 0.4745; 0.8328 0.2489 0.4769; 0.6715 0.1621 0.7178; 0.8395 0.4204 0.7251; 0.6681 0.5013 0.9750; 0.8415 0.7465 0.9724; 0.8414 0.9198 0.2268; 0.6723 0.5002 0.4728; 0.8383 0.7507 0.4751; 0.6795 0.6740 0.7252; 0.8383 0.9155 0.7194", "Y": "0.3295 0.0032 0.4734; 0.5121 0.4075 0.7272; 0.3264 0.6645 0.2148; 0.3268 0.4858 0.4692; 0.3298 0.6724 0.7248; 0.6702 0.0003 0.9718; 0.8417 0.4153 0.2228; 0.6681 0.6734 0.2230", "N": "0.0004 0.0049 0.2171; 0.1583 0.2464 0.2067; 0.9963 0.1618 0.4829; 0.1365 0.4036 0.4723; 0.9945 0.0052 0.7276; 0.1626 0.2436 0.7369; 0.9928 0.1678 0.9630; 0.1664 0.4129 0.9688; 0.0255 0.5163 0.2160; 0.1549 0.7687 0.1985; 0.0018 0.6633 0.4843; 0.1442 0.9109 0.4720; 0.0025 0.5002 0.7298; 0.1461 0.7639 0.7426; 0.0006 0.6638 0.9615; 0.1657 0.9241 0.9699; 0.3293 0.0070 0.2246; 0.5003 0.2377 0.2200; 0.3286 0.1914 0.4690; 0.5241 0.4058 0.4802; 0.3285 0.9970 0.7183; 0.4993 0.2225 0.7264; 0.3320 0.1665 0.9754; 0.4978 0.4156 0.9661; 0.3346 0.4731 0.2280; 0.4936 0.7735 0.2178; 0.3299 0.6818 0.4729; 0.5180 0.9130 0.4832; 0.3182 0.4866 0.7107; 0.5214 0.7585 0.7274; 0.3321 0.6606 0.9697; 0.4810 0.9117 0.9603; 0.6690 0.9981 0.2197; 0.8332 0.2318 0.2380; 0.6680 0.1611 0.4752; 0.8332 0.4181 0.4717; 0.6756 0.9992 0.7267; 0.8303 0.2555 0.7090; 0.6696 0.1863 0.9714; 0.8397 0.4190 0.9761; 0.6471 0.4894 0.2062; 0.8548 0.7598 0.2422; 0.6681 0.6639 0.4717; 0.8334 0.9164 0.4705; 0.6898 0.5143 0.7412; 0.8387 0.7543 0.7054; 0.6710 0.6717 0.9759; 0.8536 0.9047 0.9759"}}, "run_times": ["one route's r²SCAN+rVV10 relaxations and elastic bands in our DFT code, with starts and steps from PET-MAD (96 atoms): 1,231 s on 8 vCPUs (Intel Xeon).", "a search for paths with PET-MAD, and its r²SCAN+rVV10 saddles in our DFT code, 2 runs (96 atoms): 2,374 to 4,858 s each on 16 vCPUs (AMD EPYC, Intel Xeon).", "r²SCAN+rVV10 single points in our DFT code, with a search for lower electronic states and Bader charges (96 atoms): 936 s on 8 vCPUs (Intel Xeon).", "the phases, bands and saddle relaxed again in r²SCAN, in our DFT code, with steps from PET-MAD (96 atoms): 1,502 s on 8 vCPUs (Intel Xeon).", "r²SCAN single points in our DFT code, with a search for lower electronic states (96 atoms): 375 s on 8 vCPUs (AMD EPYC).", "the phases, bands and saddle relaxed again in PBEsol, in our DFT code, with steps from PET-MAD (96 atoms): 2,333 s on 8 vCPUs (Intel Xeon).", "PBEsol single points in our DFT code, with a search for lower electronic states (96 atoms): 70 s on 8 vCPUs (AMD EPYC).", "the phases, bands and saddle relaxed again in LDA, in our DFT code, with steps from PET-MAD (96 atoms): 489 s on 8 vCPUs (Intel Xeon).", "LDA single points in our DFT code, with a search for lower electronic states (96 atoms): 83 s on 8 vCPUs (AMD EPYC).", "HSE06 single points in our DFT code, with a search for lower electronic states (96 atoms): 1,047 s on 16 vCPUs (Intel Xeon).", "r²SCAN+rVV10 single points in our DFT code, with a search for lower electronic states and Berry phases (96 atoms): 541 s on 8 vCPUs (AMD EPYC).", "r²SCAN single points in our DFT code, with a search for lower electronic states and Berry phases (96 atoms): 492 s on 8 vCPUs (AMD EPYC).", "PBEsol single points in our DFT code, with a search for lower electronic states and Berry phases (96 atoms): 211 s on 8 vCPUs (Intel Xeon).", "LDA single points in our DFT code, with a search for lower electronic states and Berry phases (96 atoms): 604 s on 8 vCPUs (Intel Xeon)."]}